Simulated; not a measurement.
{"formula": "La14YMg", "space_group": "Amm2", "property": "plasma frequency and Fermi velocity", "method": {"name": "r²SCAN", "program": "The DFT code and BoltzTraP2 26.3.1", "known_error": "In our tests on 28 metals, its plasma frequencies missed the measured ones by 13% in the median and were mostly too high, most of all in the magnets Fe and FeSn, at 1.7 and 2.6 times the measured."}, "notes": ["BoltzTraP2 interpolated the bands from 1193 irreducible k-points. The sums over the Fermi surface are at 300 K, without spin–orbit coupling. The plasma frequency is Drude's, unscreened. All electrons are taken to have one mean free path λ, which isn't calculated. Correlations that make electrons heavier are left out.", "These are the figures of the magnetic order that is given, and can change much with that order."], "caution": "The crystal's structure or ground state is in some doubt; see the notes after the results.", "values": {"plasma_frequency_eV": 1.64, "rms_fermi_velocity_1e5_m_per_s": 1.74, "resistivity_times_mean_free_path_1e-16_ohm_m2": 34.7, "lowest_plasma_frequency_eV": 1.49, "highest_plasma_frequency_eV": 1.9, "resistivity_times_mean_free_path_along_best_axis_1e-16_ohm_m2": 27.7, "resistivity_times_mean_free_path_along_worst_axis_1e-16_ohm_m2": 40.8, "spin_polarisation_of_current_percent": 3}, "structure": {"cell": {"a": 11.638, "b": 8.779, "c": 11.343}, "sites": [["La", "2a", 0, 0, 0], ["La", "2a", 0, 0, 0.4065], ["La", "4c", 0.2363, 0, 0.6228], ["La", "4c", 0.2685, 0, 0.2032], ["La", "4d", 0, 0.2211, 0.7017], ["La", "4e", 0.5, 0.2112, 0.6948], ["La", "8f", 0.2552, 0.2127, 0.9154], ["Y", "2b", 0.5, 0, 0.4272], ["Mg", "2b", 0.5, 0, 0.9721]], "relaxed_in": "r²SCAN", "starting_structure": "a calculated one from the Alexandria database"}, "ground_state": {"method": "r²SCAN", "program": "dft", "energy_above_hull_meV_per_atom": 29, "magnetic_order": "ferromagnetic"}, "notes_on_the_results": {"notes": ["The plasma frequency is 1.90 eV along c, 1.51 along b and 1.49 along a, with a root mean square of 1.64.", "The resistivity times λ is 27.7 × 10⁻¹⁶ Ω m² along c, 38.7 along b and 40.8 along a, with a harmonic mean of 34.7.", "The mean plasma frequency is 1.18 eV for the majority spin and 1.14 eV for the minority spin, which add in squares. In these sums the two spins have 0.64 and 0.59 states per eV and atom, with root-mean-square velocities of 1.74 and 1.75 × 10⁵ m/s. With one relaxation time, the current's spin polarisation is 3%, in favour of the majority spin.", "The remaining notes are on the crystal's structure and ground state.", "DFT often gives a metal weak moments that the real one lacks, so this one's may not be real."]}, "run_times": {"this_property": ["r²SCAN single point with band energies, 10 runs (16 atoms, 144 k-points, spin-polarised): from 2.9 min (bands at 78 k-points) to 23 min (bands at 320 k-points) on 16 vCPUs, summing to 90 min.", "BoltzTraP2, band interpolation and Boltzmann transport, 5 runs (16 atoms): from 5 s (32 bands, 180 irreducible k-points) to 14 s (32 bands, 1,193 irreducible k-points) on 4 vCPUs (AMD EPYC), summing to 37 s.", "Together these used 24 vCPU-hours."]}}